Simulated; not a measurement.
{"material": "amorphous Ta₆₃Si₂₄La₁₃ oxide", "nominal_atomic_percent": {"La": 4.0, "O": 69.23, "Si": 7.38, "Ta": 19.38}, "how_its_cells_were_made": "The learned potential PET-MAD-S 1.6 cooled 6 melts of about 102 atoms (starting temperature 3900 to 4500 K) at 85 to 98 K/ps, with its pressure corrected to DFT's, to 45% of their starting temperature, and then to 300 K in a few ps. VASP, in r²SCAN+rVV10 without spin, then relaxed each glass's atoms and volume at 0 K. Springs kept the hot anions from pairing. So fast a quench leaves more disorder than a real glass has, and the composition may really crystallise or unmix.", "cell": "Number 3 of 6. One cell's values scatter about the glass's.", "atoms_in_the_cell": {"La": 4, "O": 72, "Si": 8, "Ta": 20}, "structure": {"method": "A learned potential's quench, last relaxed in r²SCAN+rVV10 by our DFT code.", "cubic_cell_side_angstrom": 11.365, "positions_angstrom": {"La": [[3.55, 1.68, 4.05], [5.65, 10.12, 4.99], [2.58, 5.82, 10.08], [9.58, 10.06, 5.92]], "O": [[3.69, 6.91, 4.44], [10.47, 7.78, 7.29], [3.83, 1.52, 10.3], [9.98, 6.06, 5.1], [5.56, 4.95, 1.66], [7.91, 4.35, 4.07], [7.31, 11.1, 6.44], [1.28, 1.55, 10.99], [1.77, 0.67, 2.12], [10.36, 3.98, 3.14], [9.53, 6.04, 9.67], [4.77, 2.14, 1.67], [6.13, 11.24, 1.18], [8.58, 6.35, 2.65], [11.04, 2.16, 8.83], [4.54, 3.19, 8.43], [5.92, 9.21, 2.87], [3.56, 11.19, 0.66], [10.07, 0.96, 6.25], [8.82, 8.99, 1.99], [6.27, 4.84, 6.06], [5.93, 0.99, 3.84], [2.48, 2.95, 2.18], [2.69, 2.6, 6.01], [1.35, 7.96, 8.6], [9.61, 8.74, 10.04], [4.73, 6.41, 8.41], [1.79, 8.53, 3.73], [8.23, 1.99, 8.19], [3.39, 8.15, 9.98], [5.11, 6.31, 10.84], [1.76, 0.72, 7.89], [8.41, 0.41, 2.47], [6.53, 7.36, 1.39], [7.97, 8.95, 4.55], [10.87, 10.62, 3.53], [0.74, 9.68, 6.61], [3.12, 9.87, 8.1], [4.12, 0.28, 6.01], [7.61, 5.31, 0.19], [10.05, 10.94, 0.17], [1.52, 4.92, 4.65], [3.63, 10.52, 3.16], [0.06, 3.5, 6.49], [1.5, 10.27, 10.04], [6.39, 2.42, 10.15], [8.06, 6.67, 7.04], [5.47, 9.16, 11.13], [7.67, 2.92, 1.75], [0.24, 6.68, 2.64], [0.73, 9.43, 1.64], [3.34, 3.81, 11.32], [10.5, 10.98, 8.99], [8.94, 3.98, 6.68], [6.91, 4.37, 8.58], [2.01, 4.75, 8.17], [5.72, 9.29, 8.24], [6.46, 6.68, 4.28], [3.88, 5.01, 6.26], [8.37, 9.3, 7.82], [5.57, 0.67, 8.5], [1.51, 7.26, 6.04], [3.4, 9.17, 5.7], [1.72, 0.02, 4.85], [2.72, 5.9, 1.72], [4.35, 4.1, 3.71], [7.99, 10.91, 9.83], [9.94, 4.77, 0.76], [3.35, 8.45, 1.4], [8.86, 3.55, 10.12], [7.2, 7.46, 9.52], [1.11, 7.17, 11.28]], "Si": [[9.5, 10.34, 10.11], [2.6, 7.97, 5.01], [2.32, 9.12, 9.27], [0.65, 8.15, 7.15], [7.61, 3.04, 9.26], [9.07, 5.0, 10.8], [6.2, 6.01, 0.62], [5.04, 1.91, 9.37]], "Ta": [[10.0, 2.41, 7.3], [5.4, 8.0, 9.69], [0.72, 0.61, 9.43], [3.7, 4.35, 1.7], [1.57, 7.7, 1.57], [1.84, 4.12, 6.44], [11.26, 5.42, 3.91], [8.26, 5.34, 5.72], [4.95, 5.54, 4.7], [5.26, 4.78, 7.74], [6.53, 1.37, 2.13], [6.95, 10.73, 8.22], [4.65, 9.85, 1.44], [8.91, 7.58, 8.61], [7.48, 7.91, 3.0], [8.66, 4.45, 2.27], [1.57, 10.5, 3.13], [2.54, 10.87, 6.59], [9.71, 10.58, 2.01], [2.9, 1.62, 0.63]]}}, "density": {"method": "The volume that VASP's r²SCAN+rVV10 gave after the learned potential's quench.", "known_error": "It was 4% from the measured density (root mean square) in 45 oxide glasses and dense films.", "g_per_cm3": 6.28}, "thermal_conductivity": {"method": "Calculated by the harmonic theory of Allen and Feldman, in r²SCAN+rVV10 without spin, by our plane-wave PAW DFT code. That relaxed the cell's atoms again at its volume, to 0.003 eV/Å, and found its force constants by perturbation theory, at 500 eV and Γ. They were interpolated to 4×4×4 wavevectors, with the long-ranged forces of the Born charges. A mode's diffusivity sums its couplings to the others by the heat flux, and we gave that sum's delta function a Gaussian's standard deviation of 1.1 meV, which is four spacings of the lower half of the modes. The modes have Bose–Einstein statistics, and the structure is frozen at every temperature. Anharmonicity, the long free paths of sound waves, any electrons' heat and a film's interfaces are left out.", "known_error": "It usually reads low, and it failed its check on films. For about 55 bulk oxide glasses at room temperature, it gave a median 0.8 of the measured value, and 0.65 to 1.1 for eight in ten. About a quarter of those were measured as diffusivities, which we multiplied by our own heat capacities. For 19 oxide and nitride films the median was 0.8 too, but that range was 0.5 to 1.6, and it predicted the changes between one laboratory's films no better than assuming none. In–Zn and In–Ga–Zn oxides read 0.45 to 0.75, and no oxide of Hf or Zr could be checked. Other temperatures are nearly unchecked, and the cold values can be much lower still, as Si₃N₄'s was at 100 K.", "at_300_k_w_per_m_k": 0.61, "along_x_y_and_z_at_300_k_w_per_m_k": [0.591, 0.648, 0.592], "by_temperature_w_per_m_k": {"100 K": 0.326, "150 K": 0.435, "200 K": 0.511, "250 K": 0.568, "300 K": 0.61, "400 K": 0.669, "500 K": 0.705, "600 K": 0.727}}, "dielectric_response": {"method": "Perturbation theory in r²SCAN+rVV10 by our DFT code, on a shifted 2×2×2 mesh, with the ions' part from the harmonic modes at Γ. One soft mode can dominate that part in a cell.", "known_error": "These weren't themselves checked against measurements. In 356 oxide cells both constants were a median 2% above those of a method in VASP, whose static constant erred by about 25% against measured oxides. That one was 1.6 to 1.8 times too high for five of nine films with much La or Zr, and only 0.4 to 0.6 of the four highest measured constants, those of Nb₂O₅, SrTa₂O₆, LaLuO₃ and a bismuth borate.", "electronic_dielectric_constant": 3.74, "static_dielectric_constant": 15.6, "mean_born_charges_e": {"La": 4.27, "O": -2.28, "Si": 3.6, "Ta": 5.9}}, "run_times": ["r²SCAN+rVV10 relaxation, perturbation theory with a field and Allen–Feldman sums in our DFT code (104 atoms): 627 s on 16 vCPUs (AMD EPYC)."]}